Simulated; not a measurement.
{"formula": "MnSnS4", "space_group": "P2/m", "property": "electronic permittivity and Born charges", "method": {"name": "HSE06 perturbation theory, with the ions held, on the structure from r²SCAN+rVV10, in its magnetic order", "program": "dft", "known_error": "In our tests of HSE06 on 15 magnetic insulators, beside four in which it gave no value or didn't finish, the electronic permittivity was typically 6% from the measured one, and no crystal's mean error was much over 10%, except in two compounds of Eu, whose values were 20 and 51% too high, but no tested crystal was made of layers or chains."}, "notes": ["The indices and the reflectance, at normal incidence, hold well below the gap and above the vibrations, and the polarisability is by Clausius and Mossotti's relation. A single permittivity is a mean over directions, and the single index and the reflectance follow from the mean electronic permittivity. The principal indices are listed lowest first, and the birefringence is their spread.", "Tensors have x along a and y in the plane of a and b, and a Born tensor is that of the atom at its site's listed position, with a row for each direction of the field. An element's sites are numbered in the structure's order.", "The structure's stability wasn't tested in HSE06.", "The values leave out spin–orbit coupling.", "The remaining notes are on the crystal's structure and ground state.", "Without a U, the gap in r²SCAN+rVV10 of a compound with moments on an open d shell can be several times too narrow.", "r²SCAN+rVV10 can choose the wrong magnetic order, or give one to a crystal that really has none."], "caution": "Some of these results are doubtful; see the notes after them.", "values": {"electronic_permittivity": 10.5, "refractive_index": 3.24, "principal_refractive_indices": [2.489, 3.31, 3.781], "birefringence": 1.292, "reflectance_below_the_gap": 0.279, "electronic_polarisability_Å3_per_formula_unit": 22.5, "electronic_permittivity_tensor": [[11.0, 0, -0.01], [0, 14.3, 0], [-0.01, 0, 6.19]], "born_charges_e": [{"site": "Mn", "mean": 2.56, "tensor": [[2.35, 0, 0.53], [0, 4.94, 0], [0.29, 0, 0.41]]}, {"site": "Sn", "mean": 4.22, "tensor": [[6.78, 0, -1.04], [0, 4.73, 0], [-0.51, 0, 1.14]]}, {"site": "S1", "mean": -1.81, "tensor": [[-3.04, 0, -0.09], [0, -1.77, 0], [-0.08, 0, -0.62]]}, {"site": "S2", "mean": -1.58, "tensor": [[-1.53, 0, 0.34], [0, -3.06, 0], [0.19, 0, -0.15]]}]}, "structure": {"cell": {"a": 6.118, "b": 3.535, "c": 5.741, "beta": 90.24}, "sites": [["Mn", "1a", 0, 0, 0], ["Sn", "1e", 0.5, 0.5, 0], ["S", "2m", 0.3141, 0, 0.2472], ["S", "2n", 0.1447, 0.5, 0.7681]], "relaxed_in": "r²SCAN+rVV10", "starting_structure": "a calculated one from the Alexandria database"}, "ground_state": {"method": "r²SCAN+rVV10", "program": "dft", "energy_above_hull_meV_per_atom": 46, "magnetic_order": "antiferromagnetic"}, "notes_on_the_results": {"notes": ["Those differ slightly, which adds to the error of any difference between the runs, and can by itself fail a check.", "The field's first k-mesh was too coarse, so HSE06's response is from a finer one.", "Light that passes straight through the layers has indices of 3.310 and 3.781, which differ by 0.471.", "Where the gap without exact exchange is narrow or closed, as it is here, HSE06's electronic permittivity can be far off."]}, "run_times": {"this_property": ["HSE06 single point (12 atoms, 30 k-points, spin-polarised): 16 s on 16 vCPUs (AMD EPYC).", "HSE06 DFPT permittivity and Born charges with their ground state (12 atoms, 30 k-points, spin-polarised): 30 min on 32 vCPUs (Intel Xeon).", "PBEsol+U single point, 13 runs (12 atoms, spin-polarised): from 6 s (24 k-points, light settings) to 23 s (40 k-points) on 4 vCPUs (Intel Xeon), summing to 2.8 min.", "PBEsol+U search for the lowest filling of the orbitals, 2 runs (12 atoms, 12 k-points, spin-polarised, light settings): 7 to 8 s each on 4 vCPUs (Intel Xeon).", "PBEsol+U single point with band energies, 2 runs (12 atoms, 160 k-points, spin-polarised): 9 s (bands at 35 k-points) and 14 s (bands at 168 k-points) on 16 vCPUs (AMD EPYC).", "HSE06 DFPT permittivity and Born charges with their ground state (12 atoms, 150 k-points, further k-points of its own for the field's response, spin-polarised): 23 min on 32 vCPUs (Intel Xeon).", "Together these used 28 vCPU-hours."]}}